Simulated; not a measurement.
{"formula": "BaMoO4", "space_group": "C2/m", "property": "orbital make-up of the electronic states", "method": {"name": "r²SCAN, with Löwdin's projections of the states", "program": "our DFT code", "known_error": "In our tests on 61 crystals, our DFT code and VASP agreed within 0.05 eV on a centre and 1 point on a share nine times in ten, but another choice of orbitals often changes a share by 10 to 60% of itself, and typically moves a centre by 0.1 eV, or by 0.3 for an early metal's d and 0.7 for a metal's p."}, "notes": ["Our DFT code projects the states on free atoms' orbitals, made orthogonal by Löwdin's method, and our own script averages over energy, so counts and shares are approximate.", "A shell's centre is the mean energy of the middle 80% of its filled states, over all its element's atoms, and its marks are the means around their 10% and 90% points. Its count includes its share of the bonds, so a formally empty shell has one too.", "What a shell has below the lowest energy that is counted, as in the 2s bands of N, O and F, is left out, so its count can be short.", "Energies are from the valence-band top, and states are counted down to −12 eV, or −17 for Ba 5p. A shell may have gaps between its marks, so its centre is a mean and needn't be a level. Weight in a distant band can pull a mark far out, and the centre too.", "The shares of the highest filled and the lowest empty state are means over any states that are degenerate with them. Those within 0.3 eV can differ, since a flatter band nearby can outweigh that state.", "The rest of the states lies in shells that aren't named, such as most elements' outer s, or in no orbital, as between the atoms. Most metals' empty p shells aren't projected on, so their neighbours' counts and shares take in part of that weight.", "The empty d shell of Ba is projected on for the shares, and not for the counts.", "The d shell of Ba is wide enough to take in part of the neighbours' states, so its weight in the filled states can be too high.", "These states are calculated without spin–orbit coupling, which would split Ba 5p.", "The remaining notes are on the crystal's structure and ground state.", "In a wide-gap oxide of Ti, V, Nb, Ta, Mo or W, the gap in r²SCAN is typically 0 to 15% below the measured edge of absorption, by our tests."], "caution": "The crystal's structure or ground state is in some doubt; see the notes after the results.", "structure": {"cell": {"a": 10.31, "b": 11.833, "c": 7.429, "beta": 83.18}, "sites": [["Ba", "4g", 0, 0.1971, 0], ["Ba", "4i", 0.3182, 0, 0.3434], ["Mo", "4h", 0, 0.207, 0.5], ["Mo", "4i", 0.2991, 0, 0.8743], ["O", "4i", 0.1309, 0, -0.1541], ["O", "4i", 0.4007, 0, 0.6667], ["O", "8j", 0.1023, 0.1259, 0.3418], ["O", "8j", 0.0912, 0.2875, 0.6417], ["O", "8j", 0.1686, 0.3797, -0.0029]], "relaxed_in": "r²SCAN", "starting_structure": "a guess, made by putting other elements into another crystal's structure, and relaxing or resizing it with learned potentials"}, "values": {"filled_shells": {"Ba 5p": {"electrons_per_atom": 5.9, "centre_eV": -10.04, "lower_mark_eV": -10.5, "upper_mark_eV": -8.9}, "Mo 4d": {"electrons_per_atom": 3.5, "centre_eV": -3.51, "lower_mark_eV": -4.0, "upper_mark_eV": -2.9}, "O 2p": {"electrons_per_atom": 4.9, "centre_eV": -1.82, "lower_mark_eV": -3.8, "upper_mark_eV": -0.5}}, "shares_within_0.3_eV_of_the_valence_band_top_percent": {"O 2p": 98, "the rest": 2}, "shares_within_0.3_eV_of_the_conduction_band_bottom_percent": {"Mo 4d": 55, "O 2p": 35, "Ba 5d": 5, "the rest": 5}, "shares_of_the_highest_filled_state_percent": {"O 2p": 98, "Ba 5d": 1, "the rest": 1}, "shares_of_the_lowest_empty_state_percent": {"Mo 4d": 58, "O 2p": 32, "Ba 5d": 6, "the rest": 4}}, "ground_state": {"method": "r²SCAN", "program": "our DFT code", "energy_above_hull_meV_per_atom": 65, "magnetic_order": "none"}, "notes_on_the_results": {"notes": ["The highest energy at which Ba 5p holds most of the states is −9.53 eV, and the next band begins 5.30 eV above that.", "The remaining notes are on the crystal's structure and ground state.", "The crystal's relaxation moved far from the starting structure.", "The crystal lies 65 meV per atom above another structure of this formula, a measured one (COD 2300459) in space group I4_1/a."]}, "run_times": {"this_property": ["Our DFT code, r²SCAN single point with density of states, 2 runs (24 atoms, 4×4×4 k-mesh, 392-point k-mesh for the density of states): 50 to 54 s each on 16 vCPUs (AMD EPYC).", "Of these, the runs added for the analysis of the shells (methods run: r²SCAN) used 13 vCPU-minutes.", "Of these, the runs added for the analysis of the band edges (methods run: r²SCAN) used 14 vCPU-minutes.", "A calculation may also rest on runs that weren't added for it."]}}